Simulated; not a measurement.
{"formula": "TlAg2NiF8", "space_group": "P2/m", "property": "refractive index and optical absorption", "method": {"name": "r²SCAN+U by independent particles, moved to HSE06's gap, without excitons, local fields, phonons or spin–orbit coupling", "program": "dft", "known_error": "We have no test on magnets, and in our tests on 54 other crystals with direct gaps over 1.2 eV, it missed the refractive index measured below the gap by 3% on average."}, "notes": ["HSE06 can hold up moments and open a false gap in a compound that is really a metal, as many with one d electron or a mixed valence are.", "The onsets share the error of HSE06's gap. In our tests on 44 magnetic insulators of 3d metals, HSE06 missed the measured gap, mostly an edge of absorption, by 0.7 eV on average, and was usually too wide.", "The remaining notes are on the crystal's structure and ground state.", "r²SCAN+U can choose the wrong magnetic order, or give one to a crystal that really has none."], "caution": "Some of these results are doubtful; see the notes after them.", "structure": {"cell": {"a": 5.167, "b": 6.637, "c": 5.178, "beta": 93.76}, "sites": [["Tl", "1a", 0, 0, 0], ["Ag", "2l", 0.5, 0.268, 0.5], ["Ni", "1b", 0, 0.5, 0], ["F", "2m", 0.3359, 0, 0.2839], ["F", "2n", 0.3041, 0.5, 0.2486], ["F", "4o", 0.1496, 0.2645, 0.8057]], "relaxed_in": "r²SCAN+U (U = 2.4 eV on Ni)", "starting_structure": "a calculated one from the Alexandria database"}, "values": {"refractive_index_at_long_wavelengths": 2.65, "electronic_permittivity": 8.02, "refractive_index_at_589_nm": 1.8, "refractive_index_at_589_nm_by_polarisation": {"along b": 1.35, "at 39° from a": 1.8, "at 42° from c": 2.27}, "birefringence_at_long_wavelengths": 2.335, "birefringence_at_589_nm": 0.92, "abbe_number": null, "onset_of_direct_absorption_at_1_per_μm_eV": 0.51, "onset_above_band_gap_eV": 0.0, "onset_of_direct_absorption_at_10_per_μm_eV": 0.76, "direct_absorption_at_589_nm_per_μm": 1.5, "efficiency_of_an_ideal_solar_cell_0.5_μm_thick_by_direct_absorption_percent": 14.0}, "ground_state": {"method": "r²SCAN+U", "program": "dft", "energy_above_hull_meV_per_atom": 43, "magnetic_order": "antiferromagnetic", "kind_of_order_is_decided_in_this_method": false}, "notes_on_the_results": {"notes": ["Every transition is moved up by 0.34 eV, which makes the least direct gap 0.51 eV, as in HSE06. That is also its band gap.", "The transition across r²SCAN+U's least direct gap is weak: its Kane energy 2|p|²/m is 0.10 eV, as a mean over polarisations. No transition at that point up to 3.0 eV higher has a mean Kane energy of 1 eV.", "Some polarisation reaches 1 per μm at 0.51 eV, and at 1.43 eV all of them do, a spread of 0.92 eV. The first polarisation lies along b and the last at 34° from c, 90° apart.", "Up to 8 eV, the mean ε₂, smoothed by 0.1 eV, has 6 peaks, of which the lowest in energy and the most prominent are 12 at 0.8 eV, 1.4 at 3.1 eV, 1.5 at 3.9 eV and 1.3 at 5.2 eV.", "Light of 589 nm lies above the direct gap, so the index there is the real part of a complex one, which we haven't tested and which can change fast with the wavelength. The mean index rises by 0.0729 from 656 to 486 nm, for an Abbe number of 11.1, which doesn't count, since the crystal absorbs at or near those wavelengths.", "The mean indices, the absorption, its onsets and the efficiency are from n and k averaged over the three principal polarisations, whose permittivities are the eigenvalues of the complex tensor. The electronic permittivity is the mean of those eigenvalues in the static limit, and so needn't be the mean index squared. At 589 nm the three polarisations have indices of 1.35, 1.80 and 2.27, and coefficients 4πk/λ of 0.61, 0.24 and 3.5 per μm. The onsets that are given for single polarisations are for linear ones, which needn't be these. Where the polarisations differ much, a real film or powder can be far from their mean, depending on its grains' size and orientation.", "Sunlight (AM1.5G) offers 66.4 mA/cm² above the band gap of 0.51 eV, of which a film 500 nm thick on a mirror, with no reflection at its front, absorbs 60.1. With only the radiative loss of a perfect absorber with that gap, a film's efficiency would be 14.0%. That is as uncertain as the absorption near the edge.", "At photon energies where a polarisation has a negative ε₁ and an ε₂ under 0.05, it reflects light and hardly absorbs it, so its k counts as zero in the absorption, the onsets and the efficiency. Part of the solar current comes from photon energies at which a polarisation has a negative ε₁, and a flat face would reflect over 90% of its light. Leaving those k out would lower the efficiency from 14.0 to 12.2%.", "The shift exceeds the gap that it corrects, so the strength of the absorption near the edge is uncertain. Where that absorption is strong, the index is uncertain too, even at long wavelengths. In a magnet one shift for all transitions is crude, and those within an ion's own shell, which colour many such crystals, are missing. If p, d or f levels of Tl form a band edge, spin–orbit coupling mixes them, which can brighten a weak or forbidden transition, though not one that parity forbids, and can shrink the spread between polarisations.", "The remaining notes are on the crystal's structure and ground state.", "The magnetic order is undecided, since the lowest states are too close to rank with confidence.", "The crystal has moments on Ag, which has no U, and in our tests on such compounds so narrow a gap in r²SCAN+U was typically a seventh of HSE06's."]}, "run_times": {"this_property": ["HSE06 single point with band energies, 3 runs (24 atoms, 24 k-points, spin-polarised): from 73 s (bands at 6 k-points) to 96 s (bands at 5 k-points) on 16 vCPUs (Intel Xeon), summing to 4.2 min.", "PBEsol+U single point, 2 runs (24 atoms, 8 k-points, spin-polarised): 16 to 17 s each on 4 vCPUs (Intel Xeon).", "PBEsol+U search for the lowest filling of the orbitals (24 atoms, 8 k-points, spin-polarised, light settings): 20 s on 4 vCPUs (Intel Xeon).", "r²SCAN+U single point with independent-particle optics (24 atoms, 108 k-points, 210 bands, k·p interpolation between the k-points, spin-polarised): 77 s on 16 vCPUs (Intel Xeon).", "r²SCAN+U single point with independent-particle optics (24 atoms, 108 k-points, 1 k-point for the optics, 38 empty bands, spin-polarised): 65 s on 16 vCPUs (Intel Xeon).", "Together these used 1.8 vCPU-hours."]}}